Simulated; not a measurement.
{"formula": "BN", "space_group": "F-43m", "property": "a dopant's or impurity's charge states, levels and formation energy", "of": {"defect": "interstitial Pt"}, "series": ["Guests between the atoms in BN (F-43m)", "Pt between the atoms in different crystals"], "results": {"r²SCAN": {"method": {"name": "r²SCAN supercell at one k-point, searched from several starting structures in PBEsol, with more supplied afterwards, corrected for its size, and set against HSE06's band edges, with the energies of the states that are stable or nearly so from a larger supercell of 280 atoms", "program": "VASP 6.6.1 for the supercells and the alignment of the band edges, and our DFT code for the host's permittivities, gap in HSE06 and competing phases, with our own scripts for the search, the relaxations and the size correction", "known_error": "As it's run here, against 10 measured levels of interstitials (all in Si or Ge), this method was 0.08 eV off on average, or 7% of the gap (18% at worst), where guessing mid-gap is 27% off. Any that it didn't find in the gap (2) count as at its edge. That passed our mark. As it's run here, against 33 measured levels of 4d and 5d metals on a site (21 in Si or Ge), this method was 0.18 eV off on average, or 14% of the gap (35% at worst), and mostly too high, where guessing mid-gap is 26% off. Any that it didn't find in the gap (5) count as at its edge. That passed our mark. The tests of the method as it's run here weren't blind: the calculation, and our rules for which values count, were refined after results on those cases had been seen, though nothing was fitted to them. Formation energies were checked only for 8 interstitial 3d metals in Si, and were 0.43 eV (16%) from measured ones on average, and mostly too low.", "formation_energies": "They are VASP's, all lowered by 0.32 eV, which is our DFT code's difference from it on single points at a charge of 0, each with its own elements. That is because VASP's PAW files here are lighter. The codes' difference can change with the guest's valence and bonds, so at another charge most of that shift may not apply."}, "values": {"host_band_gap_in_HSE06_eV": 5.79, "stable_charges": [2, 1, 0], "further_charges_may_be_stable": true, "transition_levels": [{"charges": "+2/+1", "above_valence_band_eV": 1.05, "below_conduction_band_eV": 4.74}, {"charges": "+1/0", "above_valence_band_eV": 2.3, "below_conduction_band_eV": 3.49}], "formation_energy_with_fermi_level_at_valence_band_top_eV": {"+2": 14.07, "+1": 15.12, "0": 17.43, "-1": 23.27, "-2": 29.36}, "formation_energy_with_fermi_level_in_mid_gap_eV": 17.43, "growth_for_these_energies": {"favours_the_defect": "most", "chemical_potentials_from_elements_at_0_K_eV": {"Pt": 0.0}, "in_equilibrium_with": ["elemental Pt"]}, "unpaired_electrons": {"+2": 2, "+1": 1, "0": 0}, "capture_of_a_carrier": {"charge_before": 1, "captures": "electron", "zero_phonon_line_eV": 3.49, "relaxation_energy_eV": 0.55, "mean_phonon_energy_meV": 153, "huang_rhys_factor": 3.6, "classical_barrier_to_nonradiative_capture_eV": 3.96, "emission_peak_if_radiative_eV": 2.94, "emission_width_at_300_K_eV": 0.68}}, "bader_charges": {"method": "Bader's partition of r²SCAN's density in our DFT code, on VASP's structures and spins, in units of e. They are usually much smaller than formal charges.", "by_the_cell's_charge": {"+3": {"guest": -0.4, "nearest_neighbours": [{"element": "B", "count": 4, "mean_charge": 2.18, "in_the_perfect_crystal": 2.26}, {"element": "N", "count": 1, "mean_charge": -1.01, "in_the_perfect_crystal": -2.26}]}, "+2": {"guest": -0.83, "nearest_neighbours": [{"element": "B", "count": 4, "mean_charge": 2.14, "in_the_perfect_crystal": 2.26}, {"element": "N", "count": 1, "mean_charge": -1.08, "in_the_perfect_crystal": -2.26}]}, "+1": {"guest": -1.08, "nearest_neighbours": [{"element": "B", "count": 4, "mean_charge": 2.12, "in_the_perfect_crystal": 2.26}, {"element": "N", "count": 1, "mean_charge": -1.29, "in_the_perfect_crystal": -2.26}]}, "0": {"guest": -1.04, "nearest_neighbours": [{"element": "B", "count": 4, "mean_charge": 2.1, "in_the_perfect_crystal": 2.26}, {"element": "N", "count": 1, "mean_charge": -1.43, "in_the_perfect_crystal": -2.26}]}}}, "second_code": {"method": "Our DFT code repeated the stable states in r²SCAN as single points on VASP's structures and spins, with its own PAW files and its own energies of the elements. It then searched each for a lower electronic state, with the spin free and the atoms held. The structures, the band edges, any change in a larger supercell and any hydrogen-like estimate are taken from the first calculation, so those aren't checked.", "levels_above_valence_band": {"(+2/+1)": {"VASP_eV": 1.05, "dft_eV": 1.04, "difference_as_percent_of_the_gap": -0.2}, "(+1/0)": {"VASP_eV": 2.3, "dft_eV": 2.3, "difference_as_percent_of_the_gap": -0.1}}, "formation_energy_from_the_elements_in_mid_gap": {"VASP_eV": 17.74, "dft_eV": 17.43, "difference_as_percent": -1.8}, "search_by_charge": {"+3": "It found no state more than 0.05 eV lower.", "+2": "It found no state more than 0.05 eV lower.", "+1": "It found no state more than 0.05 eV lower.", "0": "It found no state more than 0.05 eV lower."}}, "g0w0": {"method": "Our DFT code ran G₀W₀ from r²SCAN, without spin–orbit coupling, on the host's own cell, with a k-mesh of 6×6×6, and on the defect's closed shells, with the supercell's 128 sites and one k-point. A closed shell's quasiparticle gives the level with the atoms held, and our own code corrects that for the cell's size, taking its charge as a point. VASP's energy of the relaxation that follows is added where an electron leaves, and subtracted where one arrives. A level that takes several electrons at once is the mean of its steps. These levels weren't converged in the cell's size or checked against measurements, and a d or f level can depend strongly on the functional from which G₀W₀ starts.", "host's_gap_eV": 6.64, "levels": {"(+1/0)": {"r²SCAN's_level_as_percent_of_HSE06's_gap": 40, "G₀W₀'s_level_above_its_valence_band_eV": 2.55, "as_percent_of_its_gap": 38, "steps": [{"from_charge": 0, "to_charge": 1, "G₀W₀'s_level_with_the_atoms_held_eV": 2.13, "r²SCAN's_relaxation_energy_eV": 0.53, "change_in_a_larger_supercell_eV": -0.11}]}}}}, "HSE06": {"method": {"name": "HSE06 supercell at one k-point, with the atoms relaxed from where r²SCAN left them after a search in PBEsol, and from the structures that were supplied afterwards, and corrected for its size, with r²SCAN's changes of energy in a larger supercell of 280 atoms", "program": "Our DFT code, after the semilocal runs in VASP 6.6.1, with our own scripts for the search, the relaxations and the size correction", "known_error": "As it's run here, against 9 measured levels of interstitials (all in Si or Ge), this method was 0.13 eV off on average, or 12% of the gap (28% at worst), where guessing mid-gap is 26% off. Any that it didn't find in the gap (2) count as at its edge. That missed our pass mark, since it lacked over a fifth of the levels. It gave no value for 1 more. As it's run here, against 33 measured levels of 4d and 5d metals on a site (21 in Si or Ge), this method was 0.12 eV off on average, or 10% of the gap (32% at worst), and mostly too high, where guessing mid-gap is 26% off. Any that it didn't find in the gap (6) count as at its edge. That passed our mark. The tests of the method as it's run here weren't blind: the calculation, and our rules for which values count, were refined after results on those cases had been seen, though nothing was fitted to them."}, "values": {"host_band_gap_eV": 5.79, "stable_charges": [2, 1, 0, -1], "further_charges_may_be_stable": true, "transition_levels": [{"charges": "+2/+1", "above_valence_band_eV": 0.79, "below_conduction_band_eV": 5.0}, {"charges": "+1/0", "above_valence_band_eV": 2.04, "below_conduction_band_eV": 3.75}, {"charges": "0/-1", "above_valence_band_eV": 5.64, "below_conduction_band_eV": 0.15}], "capture_of_a_carrier": {"charge_before": 1, "captures": "electron", "zero_phonon_line_eV": 3.75, "relaxation_energy_eV": 0.58, "mean_phonon_energy_meV": 156, "huang_rhys_factor": 3.7, "classical_barrier_to_nonradiative_capture_eV": 4.37, "emission_peak_if_radiative_eV": 3.17, "emission_width_at_300_K_eV": 0.71}}}, "DD-RSH-CAM": {"method": {"name": "DD-RSH-CAM supercell at one k-point, with the atoms relaxed from where r²SCAN left them after a search in PBEsol, and from the structures that were supplied afterwards, and corrected for its size, with r²SCAN's changes of energy in a larger supercell of 280 atoms", "program": "Our DFT code, after the semilocal runs in VASP 6.6.1, with our own scripts for the search, the relaxations and the size correction", "known_error": "As it's run here, against 9 measured levels of interstitials (all in Si or Ge), this method was 0.23 eV off on average, or 20% of the gap (54% at worst), and mostly too high, where guessing mid-gap is 26% off. Any that it didn't find in the gap (2) count as at its edge. That missed our pass mark, since it lacked over a fifth of the levels. It gave no value for 1 more. As it's run here, against 31 measured levels of 4d and 5d metals on a site (21 in Si or Ge), this method was 0.17 eV off on average, or 13% of the gap (32% at worst), and mostly too high, where guessing mid-gap is 25% off. Any that it didn't find in the gap (6) count as at its edge. That passed our mark. It gave no value for 2 more. The tests of the method as it's run here weren't blind: the calculation, and our rules for which values count, were refined after results on those cases had been seen, though nothing was fitted to them."}, "values": {"host_band_gap_eV": 6.54, "stable_charges": [2, 1, 0, -1], "further_charges_may_be_stable": true, "transition_levels": [{"charges": "+2/+1", "above_valence_band_eV": 1.29, "below_conduction_band_eV": 5.25}, {"charges": "+1/0", "above_valence_band_eV": 2.58, "below_conduction_band_eV": 3.96}, {"charges": "0/-1", "above_valence_band_eV": 6.18, "below_conduction_band_eV": 0.36}], "capture_of_a_carrier": {"charge_before": 1, "captures": "electron", "zero_phonon_line_eV": 3.96, "relaxation_energy_eV": 0.6, "mean_phonon_energy_meV": 157, "huang_rhys_factor": 3.8, "classical_barrier_to_nonradiative_capture_eV": 4.73, "emission_peak_if_radiative_eV": 3.36, "emission_width_at_300_K_eV": 0.72}}}}, "agreement": "The functionals r²SCAN, HSE06 and DD-RSH-CAM agree that this defect can turn positive (a donor level), but not on whether it can also turn negative (an acceptor level): in r²SCAN it is stable at a charge of +2, +1 and 0; in HSE06 and DD-RSH-CAM at +2, +1, 0 and −1. A level counts here however deep it is, and needn't dope the crystal. Further charges may be stable in each. Of the levels that can be compared, (+2/+1) differs most: r²SCAN, HSE06 and DD-RSH-CAM put it 18%, 14% and 20% of the way up their gaps, and differ by 6% of the gap. These results aren't independent: they share the structures that were supplied, the hybrids otherwise start from r²SCAN's structures and spins, or from each other's, and try no other charge, and r²SCAN takes HSE06's band edges.", "formation_energy_from_the_elements_in_mid_gap": {"about": "The guest comes from its element at 0 K, and any atom that it replaces returns to its own, so no compound limits their chemical potentials. The Fermi level is in the middle of HSE06's gap, and each method has its own lowest charge there. The elements have r²SCAN's structures and magnetic orders in each method, but for weak moments and moves worth under 0.05 eV, and any change that r²SCAN found in a larger supercell is added in each. Unless it's noted otherwise, the r²SCAN and rev-vdW-DF2 values are VASP's, shifted by our DFT code's difference from it on single points in r²SCAN. The HSE06 value comes from the same code and supercells as its levels, with no dispersion forces. The rev-vdW-DF2 value comes from single points in VASP on r²SCAN's structures and spins, at each charge within 0.5 eV of the lowest in r²SCAN. HSE06's and rev-vdW-DF2's formation energies haven't been checked against measurements. HSE06's value rests on elemental Pt, and a hybrid is poorly suited to a metal with partly filled d bands. The shift of VASP's values is 0.32 eV downwards.", "r²SCAN": {"program": "VASP, shifted towards our DFT code", "charge": 0, "energy_eV": 17.43}, "HSE06": {"program": "our DFT code", "charge": 0, "energy_eV": 16.93, "by_charge_with_fermi_level_at_valence_band_top_eV": {"+2": 14.1, "+1": 14.89, "0": 16.93, "−1": 22.57}}, "rev-vdW-DF2": {"program": "VASP, shifted towards our DFT code", "charge": 0, "energy_eV": 17.11}, "agreement": {"on_the_sign": "they agree", "spread_eV": 0.5, "spread_as_percent_of_the_mean_size": 3}}, "explaining_quantities": {"about": "These are for the first supercell, and the charges that came out stable, except those whose energy is only an estimate. Each functional relaxes from the last one's structure, and stops once it's predicted to gain under 8 meV more (16 in r²SCAN, after its first step), so distances may be a few hundredths of an Å off its own minimum, or still the last one's. One k-point can split bonds that should be equal, by as much as 6% for a soft centre in a narrow gap, and so a splitting of that size doesn't show a real distortion. A guest's move off its site may be false too. Orbitals are Kohn–Sham ones at the supercell's one k-point, which misses the band edges, and count from that functional's own valence-band top with no correction for the cell's charge, so they aren't transition levels. The nearest atoms needn't all be bonded.", "host_band_edges_on_r²SCAN's_structure_with_the_mean_potentials_aligned": {"r²SCAN": {"valence_band_top_eV": 0.0, "conduction_band_bottom_eV": 4.98}, "HSE06": {"valence_band_top_eV": -0.7, "conduction_band_bottom_eV": 5.09}}, "host_static_permittivity_in_r²SCAN_principal_values": [6.9, 6.9, 6.9], "r²SCAN": {"moments_and_shares": "within VASP's atomic spheres", "by_charge": {"+3": {"is_settled": false, "nearest_atoms_Å": {"B": [1.92, 1.92, 2.01, 2.06], "N": [2.09]}, "largest_move_of_a_host_atom_Å": 2.19, "the_cell's_moment_μB": 1, "moment_on_the_guest_μB": 0.0, "highest_filled_orbital": {"eV": -0.33, "percent_on_the_guest": 4}, "lowest_empty_orbital": {"eV": 1.14, "percent_on_the_guest": 32}}, "+2": {"no_atom_moved_in_this_functional": true, "nearest_atoms_Å": {"B": [1.92, 1.92, 1.94, 1.96], "N": [2.18]}, "largest_move_of_a_host_atom_Å": 2.31, "the_cell's_moment_μB": 2, "moment_on_the_guest_μB": 0.18, "highest_filled_orbital": {"eV": 0.43, "percent_on_the_guest": 23}, "lowest_empty_orbital": {"eV": 1.35, "percent_on_the_guest": 26}}, "+1": {"no_atom_moved_in_this_functional": true, "nearest_atoms_Å": {"B": [1.9, 1.9, 1.9, 1.91], "N": [2.21]}, "largest_move_of_a_host_atom_Å": 2.38, "the_cell's_moment_μB": 1, "moment_on_the_guest_μB": 0.0, "highest_filled_orbital": {"eV": 1.08, "percent_on_the_guest": 21}, "lowest_empty_orbital": {"eV": 2.06, "percent_on_the_guest": 0}}, "0": {"no_atom_moved_in_this_functional": true, "nearest_atoms_Å": {"B": [1.91, 1.91, 1.91, 1.92], "N": [2.17]}, "largest_move_of_a_host_atom_Å": 2.38, "the_cell's_moment_μB": 0, "highest_filled_orbital": {"eV": 2.11, "percent_on_the_guest": 0}, "lowest_empty_orbital": {"eV": 5.05, "percent_on_the_guest": 38}}}}, "HSE06": {"moments_and_shares": "Hirshfeld's and Voronoi's, in our DFT code", "by_charge": {"+3": {"is_settled": false, "nearest_atoms_Å": {"B": [1.93, 1.93, 2.02, 2.09], "N": [2.07]}, "largest_move_of_a_host_atom_Å": 2.17, "the_cell's_moment_μB": 1, "moment_on_the_guest_μB": 0.0, "highest_filled_orbital": {"eV": -0.43, "percent_on_the_guest": 3}, "lowest_empty_orbital": {"eV": 2.15, "percent_on_the_guest": 20}}, "+2": {"nearest_atoms_Å": {"B": [1.92, 1.92, 1.94, 1.97], "N": [2.15]}, "largest_move_of_a_host_atom_Å": 2.29, "the_cell's_moment_μB": 2, "moment_on_the_guest_μB": 0.18, "highest_filled_orbital": {"eV": 0.64, "percent_on_the_guest": 13}, "lowest_empty_orbital": {"eV": 2.16, "percent_on_the_guest": 15}}, "+1": {"nearest_atoms_Å": {"B": [1.9, 1.9, 1.91, 1.91], "N": [2.19]}, "largest_move_of_a_host_atom_Å": 2.37, "the_cell's_moment_μB": 1, "moment_on_the_guest_μB": 0.0, "highest_filled_orbital": {"eV": 1.15, "percent_on_the_guest": 12}, "lowest_empty_orbital": {"eV": 2.94, "percent_on_the_guest": 0}}, "0": {"nearest_atoms_Å": {"B": [1.9, 1.91, 1.91, 1.92], "N": [2.15]}, "largest_move_of_a_host_atom_Å": 2.37, "the_cell's_moment_μB": 0, "highest_filled_orbital": {"eV": 1.97, "percent_on_the_guest": 0}, "lowest_empty_orbital": {"eV": 5.86, "percent_on_the_guest": 17}}, "-1": {"nearest_atoms_Å": {"N": [1.9, 1.93, 1.95, 2.01], "B": [2.01]}, "largest_move_of_a_host_atom_Å": 2.27, "the_cell's_moment_μB": 1, "moment_on_the_guest_μB": 0.47, "highest_filled_orbital": {"eV": 2.78, "percent_on_the_guest": 31}, "lowest_empty_orbital": {"eV": 4.7, "percent_on_the_guest": 39}}}}, "DD-RSH-CAM": {"moments_and_shares": "Hirshfeld's and Voronoi's, in our DFT code", "by_charge": {"+3": {"is_settled": false, "nearest_atoms_Å": {"B": [1.93, 1.93, 2.02, 2.09], "N": [2.07]}, "largest_move_of_a_host_atom_Å": 2.17, "the_cell's_moment_μB": 1, "moment_on_the_guest_μB": 0.0, "highest_filled_orbital": {"eV": -0.5, "percent_on_the_guest": 2}, "lowest_empty_orbital": {"eV": 3.04, "percent_on_the_guest": 20}}, "+2": {"nearest_atoms_Å": {"B": [1.92, 1.92, 1.94, 1.97], "N": [2.15]}, "largest_move_of_a_host_atom_Å": 2.3, "the_cell's_moment_μB": 2, "moment_on_the_guest_μB": 0.18, "highest_filled_orbital": {"eV": 0.74, "percent_on_the_guest": 14}, "lowest_empty_orbital": {"eV": 3.06, "percent_on_the_guest": 15}}, "+1": {"nearest_atoms_Å": {"B": [1.9, 1.9, 1.91, 1.91], "N": [2.19]}, "largest_move_of_a_host_atom_Å": 2.37, "the_cell's_moment_μB": 1, "moment_on_the_guest_μB": 0.0, "highest_filled_orbital": {"eV": 1.24, "percent_on_the_guest": 12}, "lowest_empty_orbital": {"eV": 4.04, "percent_on_the_guest": 0}}, "0": {"nearest_atoms_Å": {"B": [1.9, 1.91, 1.91, 1.92], "N": [2.15]}, "largest_move_of_a_host_atom_Å": 2.37, "the_cell's_moment_μB": 0, "highest_filled_orbital": {"eV": 1.92, "percent_on_the_guest": 0}, "lowest_empty_orbital": {"eV": 6.75, "percent_on_the_guest": 16}}, "-1": {"nearest_atoms_Å": {"N": [1.9, 1.93, 1.95, 2.02], "B": [2.01]}, "largest_move_of_a_host_atom_Å": 2.28, "the_cell's_moment_μB": 1, "moment_on_the_guest_μB": 0.49, "highest_filled_orbital": {"eV": 2.77, "percent_on_the_guest": 23}, "lowest_empty_orbital": {"eV": 5.65, "percent_on_the_guest": 39}}}}}, "structure": {"host": {"relaxed_in": "r²SCAN", "relaxed_by": "our DFT code", "cell": {"a": 3.61}, "sites": [["B", "4a", 0, 0, 0], ["N", "4c", 0.25, 0.25, 0.25]], "starting_structure": "a measured one from the Crystallography Open Database"}, "defect_in_r²SCAN": {"supercell_vectors_Å": [[-7.219, 0.0, 7.219], [0.0, 7.219, 7.219], [-7.219, 7.219, 0.0]], "the_16_nearest_atoms_from_the_guest_by_charge_Å": {"+3, not settled": [["B", -1.06, -1.17, -1.09], ["B", 1.17, 1.06, -1.09], ["B", -0.97, 0.97, 1.47], ["B", 1.17, -1.17, 1.23], ["N", -1.44, 1.45, -0.44], ["N", 1.83, -1.83, 0.05], ["N", -1.78, -1.9, 0.03], ["N", 1.9, 1.78, 0.03], ["N", 0.06, -1.9, -1.8], ["N", 1.9, -0.06, -1.8], ["N", -1.8, -0.15, -1.93], ["N", 0.15, 1.8, -1.93], ["N", 0.05, -1.88, 1.88], ["N", 1.88, -0.05, 1.88], ["N", -1.78, -0.12, 1.98], ["N", 0.12, 1.78, 1.98]], "+2": [["B", 0.99, -1.19, 1.13], ["B", -1.19, 1.0, 1.13], ["B", 0.95, 0.95, -1.4], ["B", -1.17, -1.17, -1.06], ["N", 1.49, 1.49, 0.55], ["N", 1.75, -0.16, -1.92], ["N", -0.15, 1.75, -1.92], ["N", 1.74, -1.94, 0.04], ["N", -1.94, 1.74, 0.04], ["N", 1.81, 1.81, -0.64], ["N", -1.93, -0.1, -1.81], ["N", -0.1, -1.93, -1.81], ["N", 1.76, -0.19, 1.99], ["N", -0.19, 1.76, 1.99], ["N", -0.1, -1.93, 1.86], ["N", -1.93, -0.1, 1.86]], "+1": [["B", -1.2, 0.94, 1.14], ["B", -1.16, -1.17, -0.96], ["B", 0.95, -1.2, 1.14], ["B", 0.94, 0.94, -1.38], ["N", 1.51, 1.5, 0.6], ["N", 1.73, -0.18, -1.9], ["N", -0.18, 1.72, -1.9], ["N", 1.79, 1.79, -0.63], ["N", -1.97, 1.71, 0.06], ["N", 1.72, -1.97, 0.06], ["N", -0.21, 1.73, 2.01], ["N", 1.73, -0.21, 2.01], ["N", -1.97, -0.13, -1.79], ["N", -0.13, -1.97, -1.79], ["N", -0.13, -1.96, 1.88], ["N", -1.96, -0.13, 1.88]], "0": [["B", -1.22, 0.89, 1.16], ["B", -1.18, -1.19, -0.92], ["B", 0.9, -1.22, 1.16], ["B", 0.97, 0.97, -1.35], ["N", 1.47, 1.46, 0.65], ["N", -0.22, 1.68, -1.87], ["N", 1.68, -0.22, -1.87], ["N", 1.77, 1.77, -0.59], ["N", -2.0, 1.68, 0.09], ["N", 1.68, -2.01, 0.09], ["N", -0.25, 1.69, 2.05], ["N", 1.69, -0.25, 2.05], ["N", -2.0, -0.17, -1.77], ["N", -0.16, -2.01, -1.77], ["N", -2.0, -0.17, 1.91], ["N", -0.17, -2.0, 1.91]]}}}, "notes": {"on all the methods": ["Charges from +4 to −2 were calculated, in a supercell of 128 atoms whose images lie 10.2 Å apart. There, at one mean-value k-point, away from Γ, VASP relaxed 227 defect structures with PBEsol, and then, with r²SCAN, the best at each charge that the defect held. A relaxation stops, often at its first step in the second functional, once it is predicted to gain under 4 meV more in the first or 8 meV in the second (16 after its first step), and that gain is counted. One that runs out of steps may have up to 50 meV left. The size correction (after Kumagai and Oba) uses a static permittivity of 6.9. Of the structures in PBEsol, 168 began from random places, at charges of +4, +3, +2, +1, 0, −1 and −2. An earlier best structure at each such charge was also relaxed further in PBEsol, towards a tolerance of 0.2 meV. Where PBEsol left other forms near the best there, the lowest few were relaxed in r²SCAN too. Last, four in PBEsol began from the best structure of a nearby charge, which led to a lower state at a charge of +1 and 0. That stage, with its finds carried to nearby charges, lowered the first supercell's own state by 0.50 eV at +4, 2.33 eV at +3, 2.70 eV at +2, 2.20 eV at +1, 1.49 eV at 0, 2.76 eV at −1 and 1.91 eV at −2. After all that, five more structures were supplied, since other runs of ours suggested a lower state or a further stable charge. At +2, +1, 0 and −2 there were four that we had reached by relaxations, at this charge or others, from a structure that a separate search of ours by DFT had found for the same defect in another supercell. At +3 there was one that we had reached by relaxations, at this charge or others, from a starting structure with the guest in a host atom's place and that atom beside it. Each was relaxed in r²SCAN in the first supercell and, if it was sound there, in the larger one, which decides. That lowered r²SCAN's own state by 0.32 eV at +3, 0.70 eV at +2, 1.41 eV at +1, 2.02 eV at 0 and 1.01 eV at −2. Each form that we had reached so was also tried in PBEsol at any nearby charge where it seemed promising, and only the best were supplied.", "But for what was supplied, only its likeliest places and some random ones were calculated, so a lower one may have been missed.", "A guest that takes a host atom's site, and leaves that atom between the others, can count as this defect too, but the search often misses such forms. The values aren't compared with those of the two as separate defects, which may cost less.", "At a charge of +3, +2, +1 and 0 it has in effect taken one N's site in the first supercell, so the atom without a site is the host's.", "At a charge of +2, +1, 0, −1 and −2 the larger supercell changed the energy by far more than is usual, so the two cells may have relaxed to different structures, and the energies and levels there are less sure.", "Only the nearest neighbours are listed, so longer bonds may be left out.", "Every value leaves out spin–orbit coupling, which in r²SCAN hardly changes the host's gap. It is strong in the 5d shell of Pt, so any level or spin that involves that shell is less sure.", "The host was relaxed with its symmetry kept. On a coarser k-mesh that both codes took, VASP's gap with the supercell's PAW files differs from our DFT code's in HSE06 by −0.008 eV (−0.1%), and in DD-RSH-CAM by −0.005 eV (−0.1%).", "DD-RSH-CAM's share of exact exchange comes from the electronic permittivity in r²SCAN, and wasn't made self-consistent. Fitted to the screening in the random-phase approximation on r²SCAN's bands, its inverse range is 1.65 Å⁻¹.", "The search can still miss a lower structure. In 91 settled defects of a random sample, twelve further random starting structures at each charge that they held lowered the least energy at some Fermi level by over 0.1 eV in 11, in r²SCAN's first supercell. The median of those falls was 0.4 eV (17% of the gap), and the largest 1.9 eV. Counting unstable charges too, 27 of 424 states fell by over 0.1 eV. This record's search had one more round than was tested there, and how often that still misses a structure wasn't measured.", "To scale any error here, 0.1 eV is 1.7% of this crystal's gap in HSE06. The tests and other runs of ours that the methods' notes cite mostly used earlier builds of the programs."], "on r²SCAN": ["Aligned by the mean electrostatic potential, HSE06's valence-band top lies 0.70 eV below r²SCAN's, and its conduction-band bottom 0.11 eV above r²SCAN's, whose gap is 4.98 eV with the supercell's settings. Unless it is said below, a deep level stays put while those edges move, so its depth changes by that edge's shift.", "With r²SCAN, VASP also relaxed the states that are stable or nearly so in a larger supercell, of 280 atoms whose images lie 13.0 Å apart, and corrected them likewise. That changed their energies by −0.72 eV at +3, −0.68 eV at +2, −0.72 eV at +1, −0.83 eV at 0, −0.96 eV at −1 and −0.88 eV at −2. The results include those changes, while the structures and the relaxation that follows a capture are the first cell's. Any other charge takes the change of the nearest one that was repeated. Counting from the valence-band top, the first cell alone gave (+3/+2) at 0.19 eV; (+2/+1) at 1.09 eV; (+1/0) at 2.42 eV. Not all of that is settled. A still larger cell might move (+1/0) and the formation energy by up to as much again, either way.", "No negative state was found to be stable in the gap (though the crossing (0/−1) lies only 0.06 eV inside the conduction band).", "At a charge of +3, with one unpaired electron and 56% of the atoms' spin on one N, it has 4 B at 1.92 to 2.06 Å and 1 N at 2.09 Å, and one N atom has moved 2.2 Å away from it, and two N have formed a bond of 1.28 Å. At a charge of +2, with two unpaired electrons and 48% of the atoms' spin on two N, it has 4 B at 1.92 to 1.96 Å and 1 N at 2.18 Å, and one N atom has moved 2.3 Å away from it, and two N have formed a bond of 1.28 Å. At a charge of +1, with one unpaired electron and 56% of the atoms' spin on one N, it has 4 B at 1.91 Å and 1 N at 2.21 Å, and one N atom has moved 2.4 Å away from it, and two N have formed a bond of 1.29 Å. At a charge of 0, it has 4 B at 1.91 Å and 1 N at 2.17 Å, and one N atom has moved 2.4 Å away from it, and two N have formed a bond of 1.32 Å.", "At a charge of +1 the defect can capture an electron from the conduction-band bottom, which frees 3.49 eV. The atoms then move, by 0.8 amu^½ Å in mass-weighted distance, and give 0.55 eV to phonons, so the emission peaks at 2.94 eV. Of that relaxation, 0.16 eV is the correction for the cell's size, mostly for the ions' polarisation beyond it. The motion and its forces are only those within the cell. By the forces that set off that motion, the phonons' mean energy is 153 meV, and so the Huang–Rhys factor is 3.6. That makes the band 0.68 eV wide at half its height in the cold, and 0.68 eV at 300 K. The two states' parabolas cross 4.0 eV up, which is the classical barrier to capture without light. Any error in HSE06's gap passes into these energies. Stiff modes rule the phonons' mean energy, so the Huang–Rhys factor is a lower bound. This isn't the light of a transition within Pt's own d or f shells, which wasn't calculated. In our tests of an earlier version of this method in GaN, emission peaks were 0.15 to 0.9 eV too low, or 4 to 26% of its gap.", "Where Pt has a partly filled d or f shell, its levels are less sure, since r²SCAN misplaces such a shell.", "At a charge of +3 the last hole lies on the host, is repelled by the defect, and is bound by less than the valence-band top moves from r²SCAN to HSE06, so that charge isn't counted. Whether a charge more positive than +2 is stable isn't known, since that turns on an energy that this method can't give.", "These numbers aren't settled, and are only for information. With the Fermi level at the valence-band top, the formation energy came out at 15.44 eV at a charge of +4 and 13.84 eV at +3. Counted from the valence-band top, the runs put the level (+3/+2) at 0.23 eV.", "The size correction reaches 1.7 eV in the first supercell, so the energy at a charge of +2 is less sure. HSE06 often makes so wide a gap too narrow, by a few tenths of an eV or, in the widest, by over 2 eV, so levels may lie further from one edge or both than is given, and one just inside the true gap may be missed. The edges' error also passes into the formation energies of charged states, and of those with a shallow or localised carrier.", "The chemical potentials rest on energies at 0 K in r²SCAN, by our DFT code, of the elements, the host and any competing phases, each relaxed within its symmetry and searched for lower magnetic states in small cells. Those phases were picked from lists of known and predicted crystals by earlier calculations and learned potentials' estimates, so one may have been missed. Unmeasured cells that seem to be only the host with a little of the guest weren't counted."], "on HSE06": ["Our DFT code then relaxed the perfect cell and twelve of the defect's structures in HSE06, on the same lattice. The perfect cell's atoms hardly moved. The valence-band top is the perfect cell's highest level, moved by HSE06's step from its k-point to the true top, and the gap of 5.8 eV is HSE06's by our DFT code.", "A charge of +3 isn't counted, since in r²SCAN the last carrier at +3 lies on the host, and is repelled by the defect.", "At each structure's end our DFT code searched for a lower electronic state, with the net spin free. The atoms were held in that search, so it can miss a state that is lower only once they have moved. For the states that count it found none more than 0.03 eV lower.", "Last, this hybrid relaxed the defect straight from each supplied structure. At +3, +2, +1, 0 and −2 that gave the state that counts, whose gain on relaxing is from there.", "With r²SCAN, VASP also relaxed the states that are stable or nearly so in a larger supercell, of 280 atoms whose images lie 13.0 Å apart, and corrected them likewise. That changed their energies by −0.72 eV at +3, −0.68 eV at +2, −0.72 eV at +1, −0.83 eV at 0, −0.96 eV at −1 and −0.88 eV at −2. HSE06 wasn't run in that cell, and its energies at those charges are given the same changes. A still larger cell might move a level by up to as much again, either way. Any other charge takes the change of the nearest one that was repeated.", "As the Fermi level rises through the gap, the defect's charge seems to go from +3 to +2, then +1, then 0, then −1. (+3/+2) isn't settled, and came out 0.14 eV above the valence-band top and 5.65 eV below the conduction-band bottom. (+2/+1) lies 0.79 eV above the valence-band top and 5.00 eV below the conduction-band bottom. (+1/0) lies 2.04 eV above the valence-band top and 3.75 eV below the conduction-band bottom. (0/−1) lies 5.64 eV above the valence-band top and 0.15 eV below the conduction-band bottom.", "Counting from the valence-band top, the study from r²SCAN's energies, in the same gap, has (+3/+2) at 0.23 eV; (+2/+1) at 1.05 eV; (+1/0) at 2.30 eV. Not all of that study's levels are settled.", "At a charge of +3, with one unpaired electron and 52% of the atoms' spin on one N, it has 4 B at 1.93 to 2.09 Å and 1 N at 2.07 Å, and one N atom has moved 2.2 Å away from it, and two N have formed a bond of 1.28 Å. At a charge of +2, with two unpaired electrons and 45% of the atoms' spin on two N, it has 4 B at 1.92 to 1.97 Å and 1 N at 2.15 Å, and one N atom has moved 2.3 Å away from it, and two N have formed a bond of 1.27 Å. At a charge of +1, with one unpaired electron and 52% of the atoms' spin on one N, it has 4 B at 1.91 Å and 1 N at 2.19 Å, and one N atom has moved 2.4 Å away from it, and two N have formed a bond of 1.28 Å. At a charge of 0, it has 4 B at 1.91 Å and 1 N at 2.15 Å, and one N atom has moved 2.4 Å away from it, and two N have formed a bond of 1.31 Å. At a charge of −1, with one unpaired electron and 48% of the atoms' spin on one Pt, it has 4 N at 1.90 to 2.01 Å and 1 B at 2.01 Å, and one B atom has moved 2.3 Å away from it.", "The defect's own relaxation in HSE06 gained 0.12 eV at +4, 0.03 eV at +3, 0.01 eV at +2, 0.01 eV at +1, 0.01 eV at 0, 0.01 eV at −1 and 0.01 eV at −2.", "At a charge of +1 the defect can capture an electron from the conduction-band bottom, which frees 3.75 eV. The atoms then move, by 0.9 amu^½ Å in mass-weighted distance, and give 0.58 eV to phonons, so the emission peaks at 3.17 eV. Of that relaxation, 0.16 eV is the correction for the cell's size, mostly for the ions' polarisation beyond it. The motion and its forces are only those within the cell. By the forces that set off that motion, the phonons' mean energy is 156 meV, and so the Huang–Rhys factor is 3.7. That makes the band 0.70 eV wide at half its height in the cold, and 0.71 eV at 300 K. The two states' parabolas cross 4.4 eV up, which is the classical barrier to capture without light. Any error in HSE06's gap passes into these energies. Stiff modes rule the phonons' mean energy, so the Huang–Rhys factor is a lower bound. This isn't the light of a transition within Pt's own d or f shells, which wasn't calculated. This hybrid's light, as it's calculated here, wasn't checked against measurement.", "Where Pt has a partly filled d or f shell, its levels are less sure, since its starting structures and spins come mostly from semilocal functionals, and a hybrid too can misplace such a shell. That near the valence-band top, and at so high a charge, (+3/+2) may not lie in the gap at all, given the error of the correction for the cell's size.", "HSE06 often makes so wide a gap too narrow, by a few tenths of an eV or, in the widest, by over 2 eV, so levels may lie further from one edge or both than is given, and one just inside the true gap may be missed.", "The search can miss holes that are trapped on separate anions, and the hybrid was given a further start for them only where its notes say so, on one choice of atoms. So a state with several holes may lie lower than any here, by some tenths of an eV or more, which would move or add levels on the valence band's side.", "At a charge of −1 it has in effect taken one B's site in the first supercell, so the atom without a site is the host's."], "on DD-RSH-CAM": ["Our DFT code then relaxed the perfect cell and twelve of the defect's structures in DD-RSH-CAM, on the same lattice. The perfect cell's atoms hardly moved. The valence-band top is the perfect cell's highest level, moved by DD-RSH-CAM's step from its k-point to the true top, and the gap of 6.5 eV is DD-RSH-CAM's by our DFT code. DD-RSH-CAM's share of exact exchange falls from 100% at short range to 22% at long range, which is the inverse of the crystal's electronic permittivity, and is half way between at 0.3 Å.", "A charge of +3 isn't counted, since in r²SCAN the last carrier at +3 lies on the host, and is repelled by the defect.", "At each structure's end our DFT code searched for a lower electronic state, with the net spin free. The atoms were held in that search, so it can miss a state that is lower only once they have moved. For the states that count it found none more than 0.03 eV lower.", "Last, this hybrid relaxed the defect straight from each supplied structure. At +3, +2, +1, 0 and −2 that gave the state that counts, whose gain on relaxing is from there.", "With r²SCAN, VASP also relaxed the states that are stable or nearly so in a larger supercell, of 280 atoms whose images lie 13.0 Å apart, and corrected them likewise. That changed their energies by −0.72 eV at +3, −0.68 eV at +2, −0.72 eV at +1, −0.83 eV at 0, −0.96 eV at −1 and −0.88 eV at −2. DD-RSH-CAM wasn't run in that cell, and its energies at those charges are given the same changes. A still larger cell might move a level by up to as much again, either way. Any other charge takes the change of the nearest one that was repeated.", "As the Fermi level rises through the gap, the defect's charge seems to go from +3 to +2, then +1, then 0, then −1. (+3/+2) isn't settled, and came out 0.64 eV above the valence-band top and 5.90 eV below the conduction-band bottom. (+2/+1) lies 1.29 eV above the valence-band top and 5.25 eV below the conduction-band bottom. (+1/0) lies 2.58 eV above the valence-band top and 3.96 eV below the conduction-band bottom. (0/−1) lies 6.18 eV above the valence-band top and 0.36 eV below the conduction-band bottom.", "Counting from the valence-band top, the study from r²SCAN's energies, in HSE06's gap of 5.8 eV, has (+3/+2) at 0.23 eV; (+2/+1) at 1.05 eV; (+1/0) at 2.30 eV. That puts (+3/+2) 5.56 eV, (+2/+1) 4.74 eV and (+1/0) 3.49 eV below HSE06's conduction-band bottom. Not all of that study's levels are settled.", "At a charge of +3, with one unpaired electron and 54% of the atoms' spin on one N, it has 4 B at 1.93 to 2.09 Å and 1 N at 2.07 Å, and one N atom has moved 2.2 Å away from it, and two N have formed a bond of 1.27 Å. At a charge of +2, with two unpaired electrons and 46% of the atoms' spin on two N, it has 4 B at 1.92 to 1.97 Å and 1 N at 2.15 Å, and one N atom has moved 2.3 Å away from it, and two N have formed a bond of 1.27 Å. At a charge of +1, with one unpaired electron and 55% of the atoms' spin on one N, it has 4 B at 1.91 Å and 1 N at 2.19 Å, and one N atom has moved 2.4 Å away from it, and two N have formed a bond of 1.27 Å. At a charge of 0, it has 4 B at 1.91 Å and 1 N at 2.15 Å, and one N atom has moved 2.4 Å away from it, and two N have formed a bond of 1.30 Å. At a charge of −1, with one unpaired electron and 49% of the atoms' spin on one Pt, it has 4 N at 1.90 to 2.02 Å and 1 B at 2.01 Å, and one B atom has moved 2.3 Å away from it.", "The defect's own relaxation in DD-RSH-CAM gained 0.19 eV at +4, 0.04 eV at +3, 0.01 eV at +2, 0.01 eV at +1, 0.02 eV at 0, 0.02 eV at −1 and 0.02 eV at −2.", "At a charge of +1 the defect can capture an electron from the conduction-band bottom, which frees 3.96 eV. The atoms then move, by 0.9 amu^½ Å in mass-weighted distance, and give 0.60 eV to phonons, so the emission peaks at 3.36 eV. Of that relaxation, 0.16 eV is the correction for the cell's size, mostly for the ions' polarisation beyond it. The motion and its forces are only those within the cell. By the forces that set off that motion, the phonons' mean energy is 157 meV, and so the Huang–Rhys factor is 3.8. That makes the band 0.72 eV wide at half its height in the cold, and 0.72 eV at 300 K. The two states' parabolas cross 4.7 eV up, which is the classical barrier to capture without light. Any error in DD-RSH-CAM's gap passes into these energies. Stiff modes rule the phonons' mean energy, so the Huang–Rhys factor is a lower bound. This isn't the light of a transition within Pt's own d or f shells, which wasn't calculated. This hybrid's light, as it's calculated here, wasn't checked against measurement.", "Where Pt has a partly filled d or f shell, its levels are less sure, since its starting structures and spins come mostly from semilocal functionals, and a hybrid too can misplace such a shell.", "The search can miss holes that are trapped on separate anions, and the hybrid was given a further start for them only where its notes say so, on one choice of atoms. So a state with several holes may lie lower than any here, by some tenths of an eV or more, which would move or add levels on the valence band's side.", "At a charge of −1 it has in effect taken one B's site in the first supercell, so the atom without a site is the host's."]}, "run_times": ["HSE06 single point, with a search for lower states, in our DFT code (128 atoms): 215 s on 8 vCPUs (AMD EPYC).", "HSE06 relaxation, with a search for lower states, in our DFT code, 8 runs (128 to 129 atoms): 81 to 539 s each on 8 vCPUs (AMD EPYC).", "HSE06 band edges of the host in our DFT code (2 atoms): 5 s on 16 vCPUs (AMD EPYC).", "DD-RSH-CAM single point, with a search for lower states, in our DFT code (128 atoms): 271 s on 8 vCPUs (AMD EPYC).", "DD-RSH-CAM relaxation, with a search for lower states, in our DFT code, 8 runs (128 to 129 atoms): 178 to 1,333 s each on 8 vCPUs (AMD EPYC, Intel Xeon).", "DD-RSH-CAM band edges of the host in our DFT code (2 atoms): 8 s on 16 vCPUs (AMD EPYC).", "HSE06 relaxation, with a search for lower states, in our DFT code, 5 runs (129 atoms): 15 to 33 s each on one H100.", "HSE06 single point, with a search for lower states, in our DFT code (129 atoms): 11 s on one H100.", "DD-RSH-CAM relaxation, with a search for lower states, in our DFT code, 5 runs (129 atoms): 25 to 45 s each on one H100.", "DD-RSH-CAM single point, with a search for lower states, in our DFT code (129 atoms): 14 s on one H100.", "HSE06 single point of a reference in our DFT code (1 atoms): 16 s on 8 vCPUs (AMD EPYC).", "r²SCAN single point, with a search for lower states, in our DFT code, 5 runs (128 to 129 atoms): 43 to 187 s each on 8 vCPUs (AMD EPYC, AMD EPYC 9755, Intel Xeon).", "r²SCAN single point of a reference in our DFT code (1 atoms): 3 s on 8 vCPUs (AMD EPYC).", "G₀W₀ of the host in our DFT code (2 atoms): 15 s on 16 vCPUs (Intel Xeon).", "G₀W₀ of a doped supercell in our DFT code (129 atoms): 48 s on 16 vCPUs (AMD EPYC)."]}